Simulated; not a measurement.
{"title": "On fluorinated bixbyite In₂O₃(111), with 3.4 F per nm², one In atom takes 2 CO", "sort": "ligand addition", "process": "A model of a step in thermal atomic layer etching. Materials and reagents are varied systematically, so this pair needn't be a known or workable etch.", "surface": "fluorinated bixbyite In₂O₃(111), with 3.4 F per nm². The reacting atom is one of the top In atoms, chosen for its bonds to F. It starts with 3 O and 3 F as neighbours, of which no F is terminal.", "notation": "Each energy is that of its equation's right side less the left, so it's negative where energy is released. What isn't in square brackets is a gas.", "series": [{"series": "On fluorides and fluorinated surfaces, a metal atom takes 2 CO", "what_changes": "the surface", "here": "fluorinated bixbyite In₂O₃(111), with 3.4 F per nm²"}, {"series": "On fluorinated bixbyite In₂O₃(111), with 3.4 F per nm², one In atom takes 2 of a neutral base", "what_changes": "the ligand", "here": "CO"}, {"series": "On fluorinated bixbyite In₂O₃(111), with 3.4 F per nm², one In atom takes one CO after another", "what_changes": "their number", "here": 2}], "method": {"slab": "The slab was cut from the bulk crystal, with 3 trilayers, of which the lowest is held. Some of the top layer's O were each exchanged for two F, at places that were sought with the learned potential PET-MAD and ranked in r²SCAN+rVV10. Its back has the same ending, which is held too. For this record DFT relaxed all but the 43 held atoms of the slab's 126 (In₄₈O₆₆F₁₂), in a periodic cell of 14.32 by 14.32 Å at 120° (1.78 nm²) that is 27.5 Å high.", "dft": "Plane-wave PAW DFT in our DFT code, with a cutoff of 570 eV (around which the plane waves fade out), a 2×2 mesh of k-points shifted from Γ by 0.5 and 0.5 of a step, Gaussian smearing of 0.02 eV and a dipole correction. Each gas is one molecule in a box, at the same cutoff. Structures were converged on r²SCAN+rVV10's own forces, to 0.03 eV/Å unless a doubt says otherwise, by our optimiser, in which a learned potential only chooses the next point. Each energy is then a single point with a search for lower electronic states, magnetic ones included. The values in HSE06-D3(BJ), rev-vdW-DF2, RPBE and ωB97M-V are such single points on r²SCAN+rVV10's structures, and not those methods' own minima or saddles. RPBE has no dispersion term, so can put a state that dispersion binds, as it does a large adsorbed molecule, far too high.", "search": "Each changed surface was searched with the potential PET-MAD-S 1.6, learned from r²SCAN without spin, with D3(BJ) added, in 576 relaxations from random starts, short hot dynamics, ligands placed anew and hops of anions. Only forms in which every ligand is whole and bonded to the reacting atom, and no other metal atom has moved by over 1.6 Å, were counted. Those counts include a deeper search, from new starts and with more moves of anions, for the surface without its In atom and 3 F. The vacancy was also searched without the limit on moves, which gained 0.1 eV at most. Molecules' shapes and spins were searched with the learned potential OrbMol-v2. DFT relaxed the lowest one or few of each, and its own lowest is given. A lower form may exist."}, "known_errors": ["This sort of step hasn't been checked against measurements on surfaces.", "A search with twice the effort and another seed led DFT to a form of one of the changed surfaces over 0.1 eV lower in 11 of 46 repeated cases (by up to 1.33 eV). Those repeats were made without any deeper search. On halides, slabs with 1.5 to 2.1 times the atoms changed 12 cases' energies by 0.076 eV on average (2.1% of their mean size), and by at most 0.22. VASP, on the same structures and where it found the same total moments, changed 26 cases' energies by 0.035 eV on average (1.3% of their mean size), and by at most 0.18. A finer k-mesh changed 24 cases' energies by 0.007 eV on average (0.2% of their mean size), and by at most 0.08.", "With two or more ligands on the atom, one search alone can miss a far lower form. ", "Molecules and crystals passed our check of the changes between like cases, against measured or tabulated enthalpies, which include the vibrations that these energies lack. r²SCAN+rVV10's mean errors, with their shares of the enthalpies' mean size, were 0.17 eV (5%) for 19 sublimations of halides, 0.10 eV (9%) for 13 gaseous dimers and adducts, 0.31 eV (33%) for 9 gas reactions that each exchange two to four F for Cl (half of it from InF₃ alone) and 0.33 eV (35%) for 4 reactions that form gaseous acetylacetonates. In the first two groups its values mostly lie above the enthalpies. On r²SCAN+rVV10's structures the four shares were 4, 8, 50 and 52% in HSE06-D3(BJ); 11, 10, 39 and 46% in rev-vdW-DF2; 43, 42, 41 and 53% in RPBE; 4, 5, 35 and 24% in ωB97M-V.", "Energies are electronic ones, extrapolated to no smearing, with no zero-point, thermal or entropy terms and no spin–orbit coupling. They hold for this slab and coverage, and the slab's size wasn't varied for this case.", "These are differences between minima. No barrier was calculated, nor any decomposition of the ligands, and each gas is the one written molecule, though some would condense or form larger ones."], "values": [{"quantity": "energy for the atom to leave as its plain halide", "definition": "[the starting surface] → [the surface without its In atom and 3 F] + InF₃", "eV": {"r²SCAN+rVV10": 6.65, "HSE06-D3(BJ)": 6.17, "rev-vdW-DF2": 5.54, "RPBE": 3.88, "ωB97M-V": 6.68}, "agreement": "The 4 methods with dispersion agree on the sign, and span 1.14 eV, or 17% of r²SCAN+rVV10's value. RPBE, without dispersion, has the same sign as r²SCAN+rVV10."}, {"quantity": "energy of the whole removal from this site", "definition": "[the starting surface] + 2 CO → [the surface without its In atom and 3 F] + InF₃(CO)₂", "eV": {"r²SCAN+rVV10": 5.63, "HSE06-D3(BJ)": 5.26, "rev-vdW-DF2": 4.73, "RPBE": 3.35, "ωB97M-V": 5.79}, "agreement": "The 4 methods with dispersion agree on the sign, and span 1.06 eV, or 19% of r²SCAN+rVV10's value. RPBE, without dispersion, has the same sign as r²SCAN+rVV10."}], "notes": ["DFT gave no minimum for the In atom with 1 CO on it. As it relaxed the proposed forms, a ligand broke up or bonded to another atom than a metal's. So the values that need it aren't given.", "In 144 relaxations, from the site as it was prepared, the potential found no minimum for the In atom with 2 CO on it, or for a state on the way to it. Most often a ligand broke up or bonded to another atom than a metal's. So the values that need it aren't given."], "states": {"about": "All of these are r²SCAN+rVV10's, unless a key names another method. An atom's number is its place in the cell, and a bonded neighbour is any atom within about 1.3 times the sum of the covalent radii. A slab's gap and edges are those of the whole thin slab at its k-points, surface states and underside included, so they aren't the material's own. Those points omit Γ, so they can overstate even the slab's gap, and serve only to compare states. Where a molecule has no bound empty level, its LUMO is a state of its box. The dipole is the whole cell's, and is positive where its positive end is on top. Numbers differ from state to state. Positions are those of the reacting atom, its ligands and their bonded neighbours, or of the atoms around a vacancy, with the vacuum along +z.", "each": [{"state": "the starting surface", "formula": "In₄₈O₆₆F₁₂", "bonded_neighbours_Å": {"In102": "O85 2.11, O86 2.11, O84 2.11, F122 2.22, F123 2.22, F121 2.22"}, "bonds_that_tie_it_to_the_surface_Å": {"In102": [2.11, 2.11, 2.11, 2.22, 2.22, 2.22]}, "bader_charges_e": {"In102": 2.03}, "gap_eV": {"r²SCAN+rVV10": 1.99, "HSE06-D3(BJ)": 2.96}, "band_edges_from_the_vacuum_eV": {"r²SCAN+rVV10": {"highest_filled": -7.25, "lowest_empty": -5.26}, "HSE06-D3(BJ)": {"highest_filled": -7.94, "lowest_empty": -4.98}}, "dipole_e_Å": 0.04, "positions_Å": "O84 15.99 0.97 12.30; O85 14.33 -1.93 12.30; O86 12.65 0.96 12.30; In102 14.32 0.00 13.16; F121 14.38 1.89 14.32; F122 12.66 -0.89 14.32; F123 15.92 -0.99 14.32"}, {"state": "CO", "formula": "CO", "bader_charges_e": {"C1": 1.21}}, {"state": "the surface without its In atom and 3 F", "formula": "In₄₇O₆₆F₉", "other_starts_relaxed_by_dft_lie_higher_by_eV": [0.38, 0.4, 0.47], "bonded_neighbours_Å": {"O86": "In110 2.06, In61 2.08, In100 2.13", "O85": "In109 2.06, In59 2.08, In101 2.13", "O84": "In108 2.06, In60 2.08, In99 2.13", "F120": "In110 2.12, In101 2.21", "F121": "In109 2.12, In99 2.21", "In110": "O86 2.06, O92 2.15, O89 2.15, O117 2.16, F120 2.12", "In109": "O85 2.06, O91 2.15, O88 2.15, O119 2.16, F121 2.12", "In108": "O84 2.06, O90 2.15, O87 2.15, O118 2.16, F122 2.12"}, "gap_eV": {"r²SCAN+rVV10": 1.71, "HSE06-D3(BJ)": 2.71}, "dipole_e_Å": 0.43, "positions_Å": "O84 16.06 0.93 12.23; O85 14.26 -1.97 12.23; O86 12.65 1.04 12.23; In108 16.14 2.71 13.27; In109 15.75 -2.93 13.27; In110 11.07 0.22 13.27; F120 12.13 -1.15 14.48; F121 16.41 -1.32 14.48"}, {"state": "InF₃(CO)₂", "formula": "InC₂O₂F₃", "bonded_neighbours_Å": {"In1": "F3 1.95, F4 1.95, F2 1.95, C7 2.53, C5 2.53"}, "bader_charges_e": {"In1": 2.04, "F2": -0.73, "F3": -0.73, "F4": -0.73, "C5": 1.22, "C7": 1.22}, "homo_lumo_gap_eV": {"r²SCAN+rVV10": 5.44, "HSE06-D3(BJ)": 7.13}, "positions_Å": "In1 8.40 9.01 9.01; F2 9.21 7.83 7.69; F3 6.47 8.97 9.30; F4 9.51 10.23 10.05; C5 8.10 10.79 7.23; O6 7.97 11.57 6.44; C7 8.72 7.22 10.78; O8 8.87 6.43 11.55"}, {"state": "InF₃", "formula": "InF₃", "bonded_neighbours_Å": {"In1": "F4 1.92, F3 1.92, F2 1.92"}, "bader_charges_e": {"In1": 2.05, "F4": -0.68}}]}, "run_times": ["r²SCAN+rVV10 relaxation in our DFT code, with the learned potential PET-MAD choosing the steps, 10 runs (122 to 128 atoms): 87 to 643 s each on 16 vCPUs (AMD EPYC, Intel Xeon).", "r²SCAN+rVV10 single point in our DFT code, with a search for lower electronic states, 10 runs (122 to 128 atoms): 194 to 368 s each on 16 vCPUs (AMD EPYC, Intel Xeon).", "search for low forms with the learned potential PET-MAD and D3(BJ), 6 runs (122 to 128 atoms): 1,081 to 3,901 s each on 16 vCPUs (AMD EPYC, Intel Xeon).", "search for low forms with the learned potential PET-MAD and D3(BJ) (126 atoms): 1,986 s on 32 vCPUs (AMD EPYC).", "rev-vdW-DF2 single point in our DFT code, with a search for lower electronic states, 3 runs (122 to 126 atoms): 163 to 205 s each on 16 vCPUs (AMD EPYC).", "RPBE single point in our DFT code, with a search for lower electronic states, 3 runs (122 to 126 atoms): 143 to 189 s each on 16 vCPUs (AMD EPYC).", "HSE06-D3(BJ) single point in our DFT code, with a search for lower electronic states, 2 runs (122 to 126 atoms): 30 to 31 s each on one H200.", "ωB97M-V single point in our DFT code, with a search for lower electronic states, 2 runs (122 to 126 atoms): 99 to 112 s each on one H200.", "search for a molecule's low forms with the learned potential OrbMol-v2, 3 runs (3 to 8 atoms): 7 to 27 s each on 8 vCPUs (AMD EPYC).", "r²SCAN+rVV10 relaxation of a molecule in our DFT code, with the learned potential OrbMol-v2 choosing the steps, 3 runs (2 to 8 atoms): 11 to 24 s each on 16 vCPUs (AMD EPYC).", "r²SCAN+rVV10 single point of a molecule in our DFT code, with a search for lower electronic states, 3 runs (2 to 8 atoms): 34 to 65 s each on 8 vCPUs (AMD EPYC, Intel Xeon).", "rev-vdW-DF2 single point of a molecule in our DFT code, with a search for lower electronic states, 3 runs (2 to 8 atoms): 18 to 99 s each on 8 vCPUs (AMD EPYC, Intel Xeon).", "RPBE single point of a molecule in our DFT code, with a search for lower electronic states, 3 runs (2 to 8 atoms): 11 to 24 s each on 8 vCPUs (AMD EPYC, Intel Xeon).", "HSE06-D3(BJ) single point of a molecule in our DFT code, with a search for lower electronic states, 2 runs (2 to 4 atoms): 18 to 23 s each on 8 vCPUs (AMD EPYC).", "ωB97M-V single point of a molecule in our DFT code, with a search for lower electronic states, 2 runs (2 to 4 atoms): 58 to 92 s each on 8 vCPUs (AMD EPYC).", "HSE06-D3(BJ) single point in our DFT code, with a search for lower electronic states (122 atoms): 34 s on one H100.", "ωB97M-V single point in our DFT code, with a search for lower electronic states (122 atoms): 114 s on one H100.", "HSE06-D3(BJ) single point of a molecule in our DFT code, with a search for lower electronic states (8 atoms): 31 s on 16 vCPUs (AMD EPYC).", "ωB97M-V single point of a molecule in our DFT code, with a search for lower electronic states (8 atoms): 111 s on 16 vCPUs (Intel Xeon)."]}